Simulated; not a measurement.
{"formula": "ThN", "space_group": "Fm-3m", "property": "relaxed structure and formation energy", "method": {"name": "r²SCAN", "program": "our DFT code", "known_error": "On compounds other than oxides and halides in our tests, it missed measured formation enthalpies by 0.06 eV per atom and volumes by 1.6% on average. Its competing phases and elements may have used one too. Put on one zero, their energies agreed within 0.13 meV per atom in nine of ten, but about one magnetic run in fifty ended in another state."}, "notes": ["A learned potential took the relaxation's first steps, and DFT finished it. No distortion of lower symmetry was looked for, except any that an order of spins or orbitals brings, so the crystal may be unstable against one.", "The values with spin–orbit coupling rest on a further run, with no atom moved. All the others leave it out. In our tests on ThN and ThTe, the coupling raised the formation energy by 0.01 eV per atom in our DFT code, but by 0.06 and 0.03 in VASP.", "The hull is built from a list of measured and predicted phases of these elements, in the same method. Most of those were relaxed by a learned potential and then loosely by DFT, which in a few left the potential's cell as it was.", "In our tests the cohesive energies of Th to Cm missed by up to 1 eV per atom.", "The states at the Fermi level are averaged over about 0.1 eV.", "The formation energy is relative to fcc Th and N₂ molecules.", "Thorium has no stable isotope, so this crystal is radioactive."], "structure": {"cell": {"a": 5.169}, "sites": [["Th", "4a", 0, 0, 0], ["N", "4b", 0.5, 0.5, 0.5]], "relaxed_in": "r²SCAN", "before_relaxation": {"source": "a measured one from the Crystallography Open Database", "space_group": "Fm-3m", "cell": {"a": 5.15}, "sites": [["Th", "4a", 0, 0, 0], ["N", "4b", 0.5, 0.5, 0.5]]}}, "values": {"formation_energy_eV_per_atom": -1.728, "energy_above_hull_meV_per_atom": 0, "cohesive_energy_eV_per_atom": 7.09, "band_gap_eV": 0.0, "states_at_fermi_level_per_eV_per_atom": 0.51, "unenhanced_sommerfeld_coefficient_mJ_per_K2_per_mol_of_atoms": 1.2, "density_g_per_cm3": 11.83, "volume_Å3_per_atom": 17.27, "magnetic_order": "none", "formation_energy_with_spin_orbit_eV_per_atom": -1.721, "band_gap_with_spin_orbit_eV": 0.0, "states_at_fermi_level_with_spin_orbit_per_eV_per_atom": 0.5, "dimensions_of_bonding": 3, "is_polar": false, "nearest_neighbours_Å": {"Th–N": 2.58}, "neighbours": {"Th": "6 N at 2.58 Å and 12 Th at 3.66 Å [ThN₆ octahedron]", "N": "6 Th at 2.58 Å"}, "lowest_mixture_of_other_formulas": [{"formula": "Th6N5", "space_group": "C2/m", "share_of_atoms": 0.611, "formation_energy_eV_per_atom": -1.502, "structure_is_from": "Alexandria"}, {"formula": "Th3N4", "space_group": "R-3m", "share_of_atoms": 0.389, "formation_energy_eV_per_atom": -1.84, "structure_is_from": "the Materials Project"}], "energy_above_that_mixture_meV_per_atom": -94}, "measured": ["Measured at an unlisted temperature: a = 5.150 Å (Holleck and Smailos, Journal of Nuclear Materials 91, 237, 1980; COD 1538279). The relaxed volume is 1.1% larger.", "The measured enthalpy of formation is −1.964 eV per atom, at 298 K, from the decomposition pressure of Th₃N₄, taken here to be of the form with space group Fm-3m (quoted by Peterson and Curtis, ORNL-4503, 1973).", "Measurements find no magnetic order (quoted by Atta-Fynn and Ray, arXiv:0910.3337, 2009).", "The measured melting point is 3063 K, under nitrogen at somewhat below 1 atm (quoted by Lu et al., arXiv:1009.5077, 2010).", "The measured mean linear thermal expansion is 7.39 × 10⁻⁶/K, from room temperature to 1,173 K, from the lattice parameters (Street and Waters, 1962).", "The measured superconducting critical temperature is 3.2 K (quoted by Ushakov et al., Materials, 2023).", "The measured Sommerfeld coefficient is 3.1 mJ/K² per mole of formula units (quoted by Lu et al., arXiv:1005.5510, 2010).", "A measured enthalpy of formation is usually for about 298 K, and from the elements in their standard states. It includes zero-point motion and the heat that the compound and its elements take up from 0 K, which a calculated formation energy leaves out.", "Measured: Sommerfeld coefficient 1.56 mJ/(K²·mol of atoms).", "Measured: cohesive energy 1426 kJ/mol (heats of formation).", "Measured: density 11.9 g/cm³.", "Measured: formation enthalpy -391.2 kJ/mol, or -2.027 eV/atom (298.15 K, National Bureau of Standards selected value).", "Measured: formation enthalpy -378.7 kJ/mol (cubic, 298 K).", "Measured: formation enthalpy -391.2 kJ/mol (298.15 K, National Bureau of Standards selected value).", "Measured: volume 17.01 Å³/atom (diffraction).", "Measured: volume 17.07 Å³/atom (diffraction)."], "notes_on_the_results": {"notes": ["Learned potentials relaxed some other structures of this formula and put them higher, and DFT didn't calculate them. The nearest is in space group P6_3/mmc, and is estimated to lie about 75 meV per atom higher.", "The relaxed crystal is itself among the listed phases, one from the Materials Project, and the Materials Project or the COD lists a sample in its space group.", "No lower state came from starting with parallel spins."]}, "run_times": {"relaxation_and_ground_state": ["Our DFT code, r²SCAN single point, 4 runs (2 atoms): from 5 s (7×7×7 k-mesh, spin-polarised) to 7 s (12×12×12 k-mesh, light settings) on 4 vCPUs (Intel Xeon), summing to 24 s.", "Our DFT code, r²SCAN relaxation, 2 runs (2 atoms): 5 s (14×14×14 k-mesh, 5 steps) and 16 s (18×18×18 k-mesh, 4 steps) on 4 vCPUs (Intel Xeon).", "Our DFT code, r²SCAN single point with band energies (2 atoms, 11×11×11 k-mesh, bands at 199 k-points): 3 s on 4 vCPUs (AMD EPYC 9R45).", "Our DFT code, r²SCAN single point with density of states (2 atoms, 16×16×16 k-mesh): 7 s on 4 vCPUs (Intel Xeon Platinum 8259CL).", "Our DFT code, r²SCAN+SOC single point with density of states (2 atoms, 16×16×16 k-mesh): 11 s on 4 vCPUs (Intel Xeon 6975P-C).", "Together these used 4.4 vCPU-minutes."]}}